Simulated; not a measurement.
{"formula": "C14H12MnN6O6", "space_group": "P2_1/c", "property": "refractive index and optical absorption", "method": {"name": "r²SCAN+rVV10 by independent particles, moved to HSE06's gap, without excitons, local fields, phonons or spin–orbit coupling", "program": "dft", "known_error": "We have no test on magnets, and in our tests on 54 other crystals with direct gaps over 1.2 eV, it missed the refractive index measured below the gap by 3% on average."}, "notes": ["The onsets share the error of HSE06's gap. In our tests on eight chalcogenides of divalent manganese, HSE06 missed the measured gap by 0.3 eV on average, and was about 1 eV too narrow in the one oxide.", "Coordinates of k are in the reciprocal axes of the conventional cell.", "The remaining notes are on the crystal's structure and ground state.", "Without a U, the gap in r²SCAN+rVV10 of a compound with moments on an open d shell can be several times too narrow.", "r²SCAN+rVV10 can choose the wrong magnetic order, or give one to a crystal that really has none."], "caution": "Some of these results are doubtful; see the notes after them.", "values": {"refractive_index_at_long_wavelengths": 1.81, "electronic_permittivity": 3.28, "refractive_index_at_589_nm": 1.86, "refractive_index_at_589_nm_by_polarisation": {"at 5° from c": 1.71, "along b": 1.83, "nearly perpendicular to the bc plane": 2.03}, "birefringence_at_long_wavelengths": 0.287, "birefringence_at_589_nm": 0.317, "abbe_number": 21, "onset_of_direct_absorption_at_1_per_μm_eV": 3.43, "onset_above_band_gap_eV": 0.43, "onset_of_direct_absorption_at_10_per_μm_eV": 4.12, "direct_absorption_at_589_nm_per_μm": 0, "efficiency_of_an_ideal_solar_cell_0.5_μm_thick_by_direct_absorption_percent": 1.0}, "structure": {"cell": {"a": 13.006, "b": 5.242, "c": 10.594, "beta": 100.05}, "sites": [["Mn", "2a", 0, 0, 0], ["C", "4e", 0.1913, 0.2406, 0.9437], ["C", "4e", 0.1992, 0.7003, 0.1592], ["C", "4e", 0.231, 0.0424, 0.036], ["C", "4e", 0.3057, 0.6602, 0.2021], ["C", "4e", 0.3385, 0.0201, 0.0777], ["C", "4e", 0.3764, 0.6771, 0.6614], ["C", "4e", 0.4073, 0.2096, 0.0365], ["O", "4e", -0.0048, 0.2269, 0.6554], ["O", "4e", 0.0904, 0.2598, 0.9045], ["O", "4e", 0.498, 0.7258, 0.4185], ["N", "4e", 0.1621, 0.6147, 0.5781], ["N", "4e", 0.255, 0.1026, 0.3998], ["N", "4e", 0.3593, 0.1257, 0.4463], ["H", "4e", 0.0343, 0.2236, 0.7434], ["H", "4e", 0.0419, 0.5636, 0.8629], ["H", "4e", 0.1416, 0.5787, 0.1917], ["H", "4e", 0.3315, 0.5059, 0.268], ["H", "4e", 0.4049, -0.0209, 0.4224], ["H", "4e", 0.4596, 0.6976, 0.6939]], "relaxed_in": "r²SCAN+rVV10", "starting_structure": "a measured one from the Crystallography Open Database"}, "ground_state": {"method": "r²SCAN+rVV10", "program": "dft", "energy_above_hull_meV_per_atom": 207, "magnetic_order": "ferromagnetic", "kind_of_order_is_decided_in_this_method": false}, "notes_on_the_results": {"notes": ["Every transition is moved up by 1.65 eV, which makes the least direct gap 3.03 eV, as in HSE06. The band gap in HSE06 is 3.00 eV, and without a phonon or the flip of a spin nothing is absorbed between the two.", "The transition across r²SCAN+rVV10's least direct gap, at the zone-boundary point k = (0.5, 0.5, −0.5), is forbidden or nearly so: its Kane energy 2|p|²/m is under 0.01 eV. The first transition at that point whose mean Kane energy is 1 eV or more lies 1.73 eV higher.", "Direct absorption that is under 1 per μm, but can still matter in a thick piece, begins at the least direct gap of 3.03 eV.", "Some polarisation reaches 1 per μm at 3.42 eV, but from 3.60 to 3.87 eV none does, and only at 4.10 eV do they all. The first polarisation lies at 49° from a and the last perpendicular to the ab plane, 40° apart. In between, the strongest absorption falls back to 0.29 per μm, at 3.77 eV.", "Up to 10 eV, the mean ε₂, smoothed by 0.1 eV, has peaks of 2.4 at 4.7 eV, 4.3 at 6.6 eV and 1.6 at 9.3 eV.", "Sunlight (AM1.5G) offers 1.8 mA/cm² above the band gap of 3.00 eV, of which a film 500 nm thick on a mirror, with no reflection at its front, absorbs 0.4. With only the radiative loss of a perfect absorber with that gap, a film's efficiency would be 1.0%. That is as uncertain as the absorption near the edge.", "The shift exceeds the gap that it corrects, so the strength of the absorption near the edge is uncertain. Where that absorption is strong, the index is uncertain too, even at long wavelengths. In a magnet one shift for all transitions is crude, and those within an ion's own shell, which colour many such crystals, are missing.", "A weaker band lies below the main absorption, and the onset at 1 per μm may be either's.", "The remaining notes are on the crystal's structure and ground state.", "The magnetic order is undecided, since the lowest states are too close to rank with confidence."]}, "run_times": {"this_property": ["HSE06 single point with band energies (78 atoms, 12 k-points, bands at 6 k-points, spin-polarised): 63 s on 32 vCPUs (Intel Xeon).", "r²SCAN+rVV10 single point with independent-particle optics (78 atoms, 60 k-points, 30-point k-mesh for the optics, 343 bands, k·p interpolation between the k-points, spin-polarised): 2.6 min on 16 vCPUs (AMD EPYC).", "r²SCAN+rVV10 single point with independent-particle optics (78 atoms, 60 k-points, 1 k-point for the optics, 102 empty bands, spin-polarised): 1.9 min on 16 vCPUs (AMD EPYC).", "Together these used 1.8 vCPU-hours."]}}